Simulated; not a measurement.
{"material": "amorphous Hf₅₅Si₃₇Zr₈ oxide", "family": "amorphous high-κ oxides", "design": {"base": "Hf", "second": "Zr", "second_percent": 8, "third": "Si", "third_percent": 37, "fourth": null, "fourth_percent": 0, "nitrogen": 0}, "nominal_atomic_percent": {"Hf": 18.33, "O": 66.67, "Si": 12.33, "Zr": 2.67}, "method": "One cell of this glass, which learned potentials quenched from the melt and DFT then relaxed. One cell's values scatter about the glass's. Springs kept the hot anions from pairing. So fast a quench leaves more disorder than a real glass has, and the composition may really crystallise or unmix. VASP then calculated the cells in r²SCAN+rVV10 at one k-point, without spin. A cell counts as relaxed if no force is over 0.15 eV/Å. A learned potential proposes how the ions follow a strain or a field, and directions in which it slides are pinned. That can leave one cell's modulus a fifth too high. The moduli are Voigt's averages, an upper bound. Neighbours are counted within 1.32 times the cation's usual distance to its three nearest anions, and their means are over the cations. The mean bond length averages each kind of bond's median. The formation energy is from the elements' crystals and molecules, whose runs had their own cutoff and k-meshes, with no correction. The electrons' responses are plain r²SCAN's. The spectrum is of independent electrons on a finer mesh, with the empty bands raised by HSE06's shift. Tauc's line is fitted where α is 30,000 to 200,000 per cm, and no gap is given where it ends well below the cells' lowest transitions. The index is at 633 nm, from ε∞ in a finite field, with that spectrum's dispersion.", "check_against_measurements": {"summary": "Against measurements on dense films and bulk glasses of oxides and oxynitrides, this method's mean error, and its root-mean-square error in a change, were: density 1% low and 5% (45 cases); Young's modulus 18% low and 21% (29 cases); index 1% high and 3% (34 cases); dielectric constant κ 3% low and 37% (76 cases); Tauc gap 13% low and 23% (31 cases, and 1 with no value). Over amorphous materials of all sorts, they were 1% high and 2% for 50 bond lengths, and 1% high and 13% for 53 coordination numbers. No formation energy or thermal conductivity was compared.", "properties": {"density": {"bar": "met", "least_change_taken_as_resolved": "12%"}, "Young's modulus": {"bar": "missed, with an error in a change of 21% (23% among films), against a bar of 11% and 64% for predicting no change", "least_change_taken_as_resolved": "26%"}, "refractive index": {"bar": "missed, with an error in a change of 4.1% among films, against a bar of 3.5% and 19% for predicting no change", "least_change_taken_as_resolved": "7%"}, "dielectric constant κ": {"bar": "missed, with an error in a change of 37% (45% among films), against a bar of 15% and 90% for predicting no change", "least_change_taken_as_resolved": "57%"}, "Tauc gap": {"bar": "missed, with an error in a change of 23%, against a bar of 9% and 39% for predicting no change", "least_change_taken_as_resolved": "26%"}, "mean bond length": {"bar": "missed, with an error in a change of 2.7% among films, against a bar of 2% and 22% for predicting no change", "least_change_taken_as_resolved": "4%"}, "mean coordination number": {"bar": "missed, with an error in a change of 13% (15% among films), against a bar of 10% and 69% for predicting no change", "least_change_taken_as_resolved": "17%"}}}, "atoms_in_the_cell": {"Hf": 18, "O": 66, "Si": 12, "Zr": 3}, "density_g_per_cm3": 6.606, "youngs_modulus_gpa": 109.1, "mean_coordination": 5.485, "mean_bond_length_angstrom": 1.977, "formation_energy_ev_per_atom": -3.418, "bulk_modulus_gpa": 91.293, "shear_modulus_gpa": 41.935, "failures": [], "structure_from_the_learned_potential": {"cubic_cell_side_angstrom": 10.731, "positions_angstrom": {"Hf": [[2.349, 8.176, 0.024], [5.381, 4.064, 6.959], [7.165, 6.574, 9.513], [1.643, 4.415, 7.36], [0.402, 1.274, 6.771], [9.122, 7.582, 2.853], [10.244, 7.491, 8.338], [5.737, 2.627, 3.999], [5.133, 3.276, 10.66], [2.775, 9.061, 7.427], [8.244, 0.211, 4.408], [7.848, 2.0, 7.358], [2.46, 3.417, 4.286], [8.033, 9.674, 8.005], [9.847, 2.522, 2.876], [10.384, 1.72, 9.847], [1.675, 4.368, 0.039], [0.098, 9.108, 5.421]], "O": [[1.2, 9.407, 3.821], [1.822, 2.708, 6.244], [3.508, 5.337, 6.966], [6.739, 7.376, 0.669], [10.131, 0.415, 5.24], [1.42, 1.333, 8.691], [7.321, 4.064, 7.522], [0.14, 5.667, 7.706], [2.747, 6.105, 0.661], [5.765, 3.55, 2.165], [3.842, 9.59, 3.901], [6.293, 6.375, 6.003], [1.15, 2.183, 3.238], [8.466, 6.351, 7.993], [1.066, 7.984, 6.931], [8.704, 2.706, 9.202], [7.42, 6.87, 3.711], [4.168, 8.051, 6.433], [2.466, 7.746, 2.372], [8.596, 0.437, 0.059], [4.316, 3.651, 5.123], [7.008, 0.651, 8.747], [9.002, 9.064, 4.174], [6.495, 8.429, 7.648], [2.743, 4.942, 9.13], [2.206, 9.72, 9.43], [10.169, 4.314, 3.603], [6.379, 9.853, 10.666], [4.885, 3.227, 8.653], [9.417, 8.779, 6.908], [0.623, 7.589, 9.969], [1.067, 4.967, 5.436], [0.232, 0.145, 0.37], [6.261, 1.741, 0.359], [0.178, 5.278, 0.943], [3.718, 2.09, 3.21], [10.573, 6.949, 4.107], [1.492, 10.343, 6.394], [8.541, 8.338, 9.406], [6.147, 8.904, 5.031], [3.334, 3.454, 0.82], [6.234, 2.409, 6.084], [9.681, 2.852, 6.754], [9.162, 3.267, 1.153], [0.469, 3.657, 9.086], [4.704, 6.34, 2.554], [6.097, 0.483, 3.895], [3.697, 0.117, 7.875], [8.789, 5.3, 10.111], [8.549, 5.773, 1.871], [6.754, 4.536, 4.222], [7.724, 0.207, 6.321], [9.716, 0.558, 8.162], [3.162, 7.483, 8.857], [9.401, 0.482, 2.512], [2.477, 5.03, 3.099], [8.944, 5.539, 5.517], [5.373, 5.995, 8.57], [8.151, 2.181, 3.943], [6.248, 4.957, 0.07], [6.0, 9.126, 2.422], [2.527, 10.183, 1.669], [4.31, 8.407, 0.419], [0.949, 2.54, 0.639], [9.442, 8.835, 1.38], [3.442, 1.183, 10.451]], "Si": [[5.792, 8.684, 0.874], [5.756, 7.941, 6.294], [7.424, 5.807, 4.949], [9.378, 4.849, 0.83], [2.53, 9.271, 2.998], [3.136, 6.221, 2.248], [7.007, 0.561, 10.374], [10.416, 5.426, 4.717], [9.637, 10.401, 1.122], [2.793, 0.516, 9.147], [3.768, 6.054, 8.443], [5.444, 9.712, 3.814]], "Zr": [[9.242, 4.455, 8.177], [2.499, 1.556, 1.578], [6.415, 5.442, 2.122]]}}, "structure_relaxed_by_dft": {"cubic_cell_side_angstrom": 10.705, "positions_angstrom": {"Hf": [[2.342, 8.189, 0.046], [5.362, 4.072, 6.924], [7.148, 6.572, 9.483], [1.635, 4.381, 7.369], [0.406, 1.262, 6.747], [9.1, 7.552, 2.839], [10.228, 7.481, 8.318], [5.723, 2.616, 3.981], [5.118, 3.265, 10.646], [2.765, 9.036, 7.421], [8.222, 0.202, 4.389], [7.824, 2.002, 7.328], [2.451, 3.397, 4.295], [8.007, 9.657, 7.985], [9.841, 2.498, 2.842], [10.351, 1.731, 9.833], [1.669, 4.371, 0.062], [0.093, 9.078, 5.4]], "O": [[1.162, 9.423, 3.78], [1.838, 2.689, 6.234], [3.479, 5.321, 6.951], [6.75, 7.359, 0.685], [10.097, 0.415, 5.222], [1.43, 1.354, 8.669], [7.307, 4.07, 7.476], [0.146, 5.653, 7.693], [2.743, 6.096, 0.665], [5.741, 3.547, 2.146], [3.819, 9.563, 3.893], [6.272, 6.338, 5.992], [1.157, 2.152, 3.257], [8.44, 6.351, 7.965], [1.066, 7.955, 6.905], [8.664, 2.71, 9.17], [7.398, 6.861, 3.708], [4.145, 8.001, 6.426], [2.432, 7.721, 2.386], [8.581, 0.439, 0.054], [4.307, 3.665, 5.091], [6.991, 0.664, 8.723], [8.978, 9.029, 4.16], [6.48, 8.385, 7.645], [2.735, 4.923, 9.12], [2.218, 9.715, 9.401], [10.14, 4.29, 3.582], [6.372, 9.819, 10.623], [4.89, 3.232, 8.632], [9.396, 8.772, 6.892], [0.628, 7.586, 9.952], [1.067, 4.926, 5.432], [0.249, 0.134, 0.344], [6.253, 1.733, 0.377], [0.168, 5.283, 0.954], [3.715, 2.066, 3.204], [10.559, 6.926, 4.095], [1.485, 10.304, 6.373], [8.544, 8.332, 9.386], [6.127, 8.876, 5.034], [3.319, 3.444, 0.832], [6.214, 2.409, 6.055], [9.677, 2.856, 6.733], [9.137, 3.249, 1.121], [0.458, 3.656, 9.097], [4.68, 6.34, 2.582], [6.074, 0.482, 3.899], [3.707, 0.123, 7.832], [8.761, 5.307, 10.084], [8.513, 5.735, 1.887], [6.75, 4.514, 4.205], [7.708, 0.209, 6.305], [9.698, 0.574, 8.141], [3.14, 7.467, 8.846], [9.391, 0.462, 2.498], [2.439, 5.004, 3.084], [8.935, 5.518, 5.508], [5.359, 5.989, 8.534], [8.139, 2.17, 3.914], [6.219, 4.958, 0.06], [5.997, 9.118, 2.421], [2.528, 10.134, 1.629], [4.308, 8.371, 0.423], [0.926, 2.541, 0.682], [9.42, 8.799, 1.363], [3.46, 1.198, 10.422]], "Si": [[5.79, 8.659, 0.877], [5.733, 7.901, 6.289], [7.414, 5.785, 4.935], [9.345, 4.84, 0.826], [2.506, 9.253, 2.986], [3.114, 6.203, 2.259], [6.992, 0.562, 10.348], [10.404, 5.399, 4.699], [9.628, 10.361, 1.105], [2.811, 0.538, 9.11], [3.752, 6.043, 8.426], [5.422, 9.687, 3.815]], "Zr": [[9.209, 4.454, 8.147], [2.5, 1.552, 1.586], [6.386, 5.44, 2.116]]}}, "run_times": ["melt and quench on the learned potential PET-MAD-S 1.6 (with VASP's single points, to correct its pressure), 6 runs (99 to 102 atoms): 5,287 to 9,009 s each on 4 vCPUs (AMD EPYC).", "r²SCAN+rVV10 relaxation in VASP, 6 runs (99 to 102 atoms): 302 to 764 s each on 16 vCPUs (AMD EPYC, Intel Xeon).", "r²SCAN response to a field in VASP, 4 runs (99 to 102 atoms): 1,012 to 2,454 s each on 16 vCPUs (AMD EPYC, Intel Xeon).", "r²SCAN+rVV10 force constants in VASP, 4 runs (99 to 102 atoms): 534 to 1,002 s each on 16 vCPUs (AMD EPYC, Intel Xeon).", "r²SCAN+rVV10 elastic constants in VASP, 6 runs (99 to 102 atoms): 748 to 1,523 s each on 16 vCPUs (AMD EPYC, Intel Xeon).", "HSE06 levels in VASP, 4 runs (99 to 102 atoms): 200 to 247 s each on 16 vCPUs (AMD EPYC, Intel Xeon).", "r²SCAN optical spectrum in VASP, 4 runs (99 to 102 atoms): 542 to 1,145 s each on 16 vCPUs (AMD EPYC, Intel Xeon)."]}